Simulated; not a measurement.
{"title": "SiH₃CH₃(g) → SiH₂CH₃* + H*, at the two atoms of one dimer (bare Si and bare Si) on otherwise H-covered Si(001)-2×1", "sort": "dissociative adsorption", "process": "epitaxy on Si from the vapour, or its doping, pretreatment or contamination", "equation": "SiH₃CH₃(g) → SiH₂CH₃* + H*", "surface": "H-covered Si(001)-2×1: rows of dimers, eight to a cell. Each dangling bond bears H, except at the reacting site. The site is the two atoms of one dimer (Si and Si), which are bare. What it costs to uncover a site isn't counted. In the equation, * marks a group on the surface.", "molecules": ["methylsilane"], "series": [{"series": "dissociative adsorption, as the reaction changes (crystal: Si; face: (001)-2×1; cover of the other sites: H; at the two atoms of one dimer (bare Si and bare Si))", "what_changes": "the reaction", "here": "SiH₃CH₃(g) → SiH₂CH₃* + H*"}, {"series": "dissociative adsorption, as the cover of the other sites changes (reaction: SiH₃CH₃(g) → SiH₂CH₃* + H*; crystal: Si; face: (001)-2×1; at the two atoms of one dimer (bare Si and bare Si))", "what_changes": "the cover of the other sites", "here": "H"}, {"series": "dissociative adsorption, as the crystal changes (reaction: SiH₃CH₃(g) → SiH₂CH₃* + H*; face: (001)-2×1; cover of the other sites: H; site: the two atoms of one dimer)", "what_changes": "the crystal", "here": "Si, at the two atoms of one dimer (bare Si and bare Si)"}, {"series": "dissociative adsorption, as the face changes (reaction: SiH₃CH₃(g) → SiH₂CH₃* + H*; crystal: Si; cover of the other sites: H)", "what_changes": "the face", "here": "(001)-2×1, at the two atoms of one dimer (bare Si and bare Si)"}, {"series": "dissociative adsorption, as the site changes (reaction: SiH₃CH₃(g) → SiH₂CH₃* + H*; crystal: Si; face: (001)-2×1; cover of the other sites: H)", "what_changes": "the site", "here": "at the two atoms of one dimer (bare Si and bare Si)"}, {"series": "dissociative adsorption, as the site's atoms change (reaction: SiH₃CH₃(g) → SiH₂CH₃* + H*; crystal: Si; face: (001)-2×1; cover of the other sites: H; site: the two atoms of one dimer)", "what_changes": "the site's atoms", "here": "at the two atoms of one dimer (bare Si and bare Si)"}], "method": {"slab": "The slab has 7 atomic layers, and was built at the bulk's r²SCAN+rVV10 lattice constants. Its lowest two layers are held, as is the underside's ending of H. The top's reconstruction and cover were chosen, and weren't tested against others. For this record DFT relaxed all but the 64 held atoms of the slab's 158 (Si₁₁₂H₄₆), in a periodic cell of 15.37 by 15.37 Å at 90° (2.36 nm²) that is 27.5 Å high.", "dft": "Plane-wave PAW DFT in our DFT code, with a cutoff of 510 eV (around which the plane waves fade out), the single k-point (0.25, 0.25), Gaussian smearing of 0.02 eV and a dipole correction. Each gas is one molecule in a box, at the same cutoff. Structures were converged on r²SCAN+rVV10's own forces, to 0.03 eV/Å unless a doubt says otherwise, by our optimiser, in which a learned potential only chooses the next point. Each energy is then a single point with a search for lower electronic states, magnetic ones included. The values in HSE06-D3(BJ), rev-vdW-DF2 and RPBE are such single points on r²SCAN+rVV10's structures, and not those methods' own minima or saddles. RPBE has no dispersion term, so can put a state that dispersion binds, as it does a large adsorbed molecule, far too high.", "search": "Paths were searched with the potential PET-MAD (PET-MAD-S 1.6, learned from r²SCAN without spin), with D3(BJ) added. From 2 choices of reacting atoms it relaxed 112 poses with the bonds half made, tried to climb from 19 of them to saddles, and drove the bonds from 10 other starts, and found 7 paths, repeats included. 3 of the lowest paths were then tried in DFT. The record gives one that runs downhill from the gas if there is one, and otherwise the lowest, preferring those without side reactions. Each saddle has a negative curvature in DFT, and was followed down on both sides. A lower path, or another reaction altogether, may exist. Any barrier between the gas and the path's start wasn't searched for in DFT.", "clusters": "A value “on a cluster” is the slab's in HSE06-D3(BJ), plus the named method's less HSE06-D3(BJ)'s on CH18Si10, which is cut from each structure around the reacting atoms, with H on its 12 cut bonds. A gas is its own cluster. Those runs are our DFT code's, all-electron and scalar-relativistic, with the functionals in x2c-TZVPPall with added diffuse functions, and with no counterpoise correction. CCSD(T) is on restricted Hartree–Fock orbitals, with a frozen core and frozen natural orbitals, in x2c-TZVPPall, and MP2 adds the step to x2c-QZVPPall with diffuse functions, without extrapolating. Whatever the cluster leaves out, such as most of a molecule's binding by dispersion, stays the hybrid's. As a test of the cut, the change from r²SCAN+rVV10 to HSE06-D3(BJ) in the barrier differs by 0.02 eV between cluster and slab, or 9% of that value.", "zero_point_terms": "They are harmonic, from the vibrations of 14 atoms at and around the reacting bonds, with all the others held. Each is for r²SCAN+rVV10's own states, and needn't suit a method whose value is between others.", "warnings": "The optimiser's points go through the program's interface for dynamics, which can warn of a trajectory's energy whenever the search jumps to an unrelated structure. A real change of electronic state at a given structure shows against its single point, and is then listed as a doubt."}, "known_errors": ["This sort of step missed our check against measurements. Against 3 measured activation energies of hydrides' and HCl's sticking on Si(001) and Ge(001), with zero-point terms added and the lowest of our mechanisms for each, r²SCAN+rVV10 was off by 0.33 eV on average (98% of their mean size), and too low in each. On the same structures the error was 0.26 eV (77%) in HSE06-D3(BJ), 0.21 eV (62%) in rev-vdW-DF2, 0.19 eV (57%) in RPBE. An apparent activation energy of sticking is only a rough measure of the saddle's energy from the gas.", "In 94 random steps of this kind, a second search with two to four times the tries found a path more than 0.1 eV lower, or one with no barrier, in 6, where barriers averaged 1.0 eV. Six slower ones hadn't ended, and neither search can find a mechanism that wasn't among its routes.", "On our structures, mostly of non-metals, VASP's single points repeated 133 of r²SCAN+rVV10's barriers to 0.008 eV on average (1% of their mean size), and 159 reaction energies to 0.012 eV (1%). A finer k-mesh moved such values by under 0.01 eV on average (under 1%), and by 0.17 eV at most.", "Energies are electronic ones, extrapolated to no smearing, with no zero-point, thermal or entropy terms and no spin–orbit coupling. They hold for this slab and coverage, and the slab's size wasn't varied for this case."], "reacting_bonds": {"site_and_mechanism": "SiH₂CH₃ goes to a surface Si atom and H to the other", "bonds_to_form": ["Si159–Si11", "H164–Si12"], "bonds_to_break": ["Si159–H164"]}, "outcome": "One saddle was found on the path.", "values": [{"quantity": "barrier", "definition": "The energy of the saddle less that of the path's start.", "eV": {"r²SCAN+rVV10": 0.22, "CCSD(T) on a cluster": 0.32, "HSE06-D3(BJ)": 0.22, "rev-vdW-DF2": 0.29, "RPBE": 0.31, "ωB97M-V on a cluster": 0.33}, "agreement": "The slab's 3 methods with dispersion span 0.07 eV, or 32% of r²SCAN+rVV10's value.", "zero_point_term_to_add_eV": {"r²SCAN+rVV10": -0.01}}, {"quantity": "saddle's energy from the gas", "definition": "The energy of the saddle less that of the reactants apart. It's negative where the saddle lies below the gas's level.", "eV": {"r²SCAN+rVV10": -0.25, "CCSD(T) on a cluster": -0.09, "HSE06-D3(BJ)": -0.37, "rev-vdW-DF2": -0.15, "RPBE": 0.32, "ωB97M-V on a cluster": -0.2}, "agreement": "The slab's 3 methods with dispersion agree on the sign, and span 0.22 eV, or 88% of r²SCAN+rVV10's value. RPBE, without dispersion, has the opposite sign to r²SCAN+rVV10.", "zero_point_term_to_add_eV": {"r²SCAN+rVV10": 0.02}}, {"quantity": "reverse barrier", "definition": "The energy of the saddle less that of the path's end.", "eV": {"r²SCAN+rVV10": 2.17, "CCSD(T) on a cluster": 2.32, "HSE06-D3(BJ)": 2.16, "rev-vdW-DF2": 2.06, "RPBE": 2.03, "ωB97M-V on a cluster": 2.26}, "agreement": "The slab's 3 methods with dispersion span 0.11 eV, or 5% of r²SCAN+rVV10's value.", "zero_point_term_to_add_eV": {"r²SCAN+rVV10": -0.03}}, {"quantity": "adsorption energy", "definition": "The energy of the path's start less that of the reactants apart. It's negative where the gas binds, before it reacts. Only places near the reacting sites were searched.", "eV": {"r²SCAN+rVV10": -0.47, "CCSD(T) on a cluster": -0.42, "HSE06-D3(BJ)": -0.59, "rev-vdW-DF2": -0.45, "RPBE": 0.01, "ωB97M-V on a cluster": -0.54}, "agreement": "The slab's 3 methods with dispersion agree on the sign, and span 0.14 eV, or 30% of r²SCAN+rVV10's value.", "zero_point_term_to_add_eV": {"r²SCAN+rVV10": 0.03}}, {"quantity": "reaction energy", "definition": "The energy of the path's end less that of the reactants apart. It's negative where the step releases energy. The product is the minimum in which this path ends, and may not be the lowest.", "eV": {"r²SCAN+rVV10": -2.42, "CCSD(T) on a cluster": -2.41, "HSE06-D3(BJ)": -2.53, "rev-vdW-DF2": -2.22, "RPBE": -1.71, "ωB97M-V on a cluster": -2.46}, "agreement": "The slab's 3 methods with dispersion agree on the sign, and span 0.31 eV, or 13% of r²SCAN+rVV10's value. RPBE, without dispersion, has the same sign as r²SCAN+rVV10.", "zero_point_term_to_add_eV": {"r²SCAN+rVV10": 0.05}}], "rate_constants": {"about": "log₁₀ of rates in s⁻¹ over one saddle at one site, by harmonic transition-state theory. Each takes its method's energies, and r²SCAN+rVV10's quantum vibrations of the atoms that the zero-point terms cover, with those under 50 cm⁻¹ raised to that. The spread is that of the methods with dispersion. It isn't the whole error, since tunnelling, other paths, anharmonic motion and the other atoms' entropy are left out. None is given where a barrier is too low for the theory, or from a molecule that the method binds by under 3kT. They haven't been checked against measurements, and aren't rates of growth or etching.", "tables": [{"of": "From the gas over the saddle. It's for a free site and an ideal gas at 1 Torr, and holds while adsorbed molecules mostly desorb again. None is given where they would mostly fill the site.", "rates": [{"celsius": 400, "log10_per_second": {"r²SCAN+rVV10": 2.9, "CCSD(T) on a cluster": 1.7, "HSE06-D3(BJ)": 3.7, "rev-vdW-DF2": 2.1, "RPBE": -1.4, "ωB97M-V on a cluster": 2.5}, "spread_in_decades": 2.0}, {"celsius": 600, "log10_per_second": {"r²SCAN+rVV10": 2.6, "CCSD(T) on a cluster": 1.7, "HSE06-D3(BJ)": 3.3, "rev-vdW-DF2": 2.0, "RPBE": -0.7, "ωB97M-V on a cluster": 2.3}, "spread_in_decades": 1.6}, {"celsius": 800, "log10_per_second": {"r²SCAN+rVV10": 2.5, "CCSD(T) on a cluster": 1.8, "HSE06-D3(BJ)": 3.0, "rev-vdW-DF2": 2.0, "RPBE": -0.2, "ωB97M-V on a cluster": 2.3}, "spread_in_decades": 1.2}, {"celsius": 1000, "log10_per_second": {"r²SCAN+rVV10": 2.4, "CCSD(T) on a cluster": 1.8, "HSE06-D3(BJ)": 2.9, "rev-vdW-DF2": 2.0, "RPBE": 0.2, "ωB97M-V on a cluster": 2.2}, "spread_in_decades": 1.1}]}, {"of": "From the path's start over the saddle. The molecule can desorb instead, so this doesn't rank gases by how readily they react.", "rates": [{"celsius": 400, "log10_per_second": {"r²SCAN+rVV10": 10.3, "CCSD(T) on a cluster": 9.6, "HSE06-D3(BJ)": 10.3, "rev-vdW-DF2": 9.8, "RPBE": null, "ωB97M-V on a cluster": 9.5}, "spread_in_decades": 0.8}, {"celsius": 600, "log10_per_second": {"r²SCAN+rVV10": 10.7, "CCSD(T) on a cluster": 10.1, "HSE06-D3(BJ)": 10.7, "rev-vdW-DF2": 10.2, "RPBE": null, "ωB97M-V on a cluster": 10.0}, "spread_in_decades": 0.7}, {"celsius": 800, "log10_per_second": {"r²SCAN+rVV10": 10.9, "CCSD(T) on a cluster": 10.4, "HSE06-D3(BJ)": 10.9, "rev-vdW-DF2": 10.5, "RPBE": null, "ωB97M-V on a cluster": 10.4}, "spread_in_decades": 0.5}, {"celsius": 1000, "log10_per_second": {"r²SCAN+rVV10": 11.1, "CCSD(T) on a cluster": 10.6, "HSE06-D3(BJ)": 11.0, "rev-vdW-DF2": 10.7, "RPBE": null, "ωB97M-V on a cluster": 10.6}, "spread_in_decades": 0.5}]}, {"of": "Backwards from the path's end over the saddle.", "rates": [{"celsius": 400, "log10_per_second": {"r²SCAN+rVV10": -3.5, "CCSD(T) on a cluster": -4.6, "HSE06-D3(BJ)": -3.4, "rev-vdW-DF2": -2.7, "RPBE": -2.4, "ωB97M-V on a cluster": -4.2}, "spread_in_decades": 1.9}, {"celsius": 600, "log10_per_second": {"r²SCAN+rVV10": 0.2, "CCSD(T) on a cluster": -0.7, "HSE06-D3(BJ)": 0.3, "rev-vdW-DF2": 0.8, "RPBE": 1.0, "ωB97M-V on a cluster": -0.3}, "spread_in_decades": 1.5}, {"celsius": 800, "log10_per_second": {"r²SCAN+rVV10": 2.5, "CCSD(T) on a cluster": 1.8, "HSE06-D3(BJ)": 2.6, "rev-vdW-DF2": 3.0, "RPBE": 3.2, "ωB97M-V on a cluster": 2.1}, "spread_in_decades": 1.2}, {"celsius": 1000, "log10_per_second": {"r²SCAN+rVV10": 4.1, "CCSD(T) on a cluster": 3.5, "HSE06-D3(BJ)": 4.2, "rev-vdW-DF2": 4.5, "RPBE": 4.7, "ωB97M-V on a cluster": 3.8}, "spread_in_decades": 1.0}]}]}, "notes": ["HSE06-D3(BJ)'s values, and those on a cluster that build on them, are less sure, since the program warned of the surface before the step and the saddle (dispersion reference change)."], "states": {"about": "All of these are r²SCAN+rVV10's, unless a key names another method. An atom's number is its place in the cell, and a bonded neighbour is any atom within about 1.3 times the sum of the covalent radii, which at a saddle can be a mere contact. Energies count from the surface before the step, with any arriving gas far away. An imaginary wavenumber is from DFT's curvature along a direction that the optimiser's model gave, so its size is a lower limit. Stiff vibrations are the harmonic ones above 1300 cm⁻¹, of the atoms around the reacting bonds alone. Bader's charges are left out where their basins were doubtful, and on a slab with covalent bonds between like atoms, where their signs can mislead. Löwdin's are on another scale, and are too positive by the electrons that their orbitals miss, as their mean shows. A slab's gap and edges are those of the whole thin slab at its k-points, surface states and underside included, so they aren't the material's own. Those points omit Γ, so they can overstate even the slab's gap, and serve only to compare states. Where a molecule has no bound empty level, its LUMO is a state of its box. The dipole is the whole cell's, and is positive where its positive end is on top.", "in_order": [{"state": "the surface before the step", "is": "a minimum", "bonded_neighbours_Å": {"Si11": "Si12 2.30, Si23 2.38, Si27 2.38", "Si12": "Si11 2.30, Si28 2.33, Si24 2.33"}, "loewdin_charges_e": {"Si11": -0.14, "Si12": 0.22, "mean of all atoms": 0.04}, "gap_eV": {"r²SCAN+rVV10": 1.17, "HSE06-D3(BJ)": 1.56}, "band_edges_from_the_vacuum_eV": {"r²SCAN+rVV10": {"highest_filled": -5.15, "lowest_empty": -3.97}, "HSE06-D3(BJ)": {"highest_filled": -5.33, "lowest_empty": -3.77}}, "dipole_e_Å": 0.14}, {"state": "the arriving gas", "is": "a molecule of SiCH₆", "lengths_Å": {"Si159–H164": 1.48}, "stiff_vibrations_per_cm": [1457, 1458, 2216, 2217, 2221, 3039, 3117, 3118], "bonded_neighbours_Å": {"Si159": "H166 1.48, H165 1.48, H164 1.48, C160 1.87", "H164": "Si159 1.48"}, "loewdin_charges_e": {"Si159": 0.74, "H164": -0.1, "mean of all atoms": 0.04}, "homo_lumo_gap_eV": {"r²SCAN+rVV10": 8.06, "HSE06-D3(BJ)": 8.33}}, {"state": "the path's start", "is": "a minimum", "energy_eV": -0.47, "lengths_Å": {"Si159–Si11": 3.76, "H164–Si12": 1.79, "Si159–H164": 1.55}, "stiff_vibrations_per_cm": [1437, 1450, 1857, 2218, 2266, 3026, 3109, 3123], "bonded_neighbours_Å": {"Si11": "Si12 2.37, Si27 2.39, Si23 2.39", "Si12": "H164 1.79, Si28 2.35, Si24 2.35, Si11 2.37", "Si159": "H165 1.48, H166 1.48, H164 1.55, C160 1.85", "H164": "Si159 1.55, Si12 1.79"}, "loewdin_charges_e": {"Si11": -0.24, "Si12": 0.24, "Si159": 0.85, "H164": -0.1, "mean of all atoms": 0.04}, "gap_eV": {"r²SCAN+rVV10": 1.56, "HSE06-D3(BJ)": 1.98}, "dipole_e_Å": 0.63}, {"state": "the saddle", "is": "a saddle", "energy_eV": -0.25, "lengths_Å": {"Si159–Si11": 2.85, "H164–Si12": 1.6, "Si159–H164": 1.72}, "angles_deg": {"H164–Si159–Si11": 81, "Si159–H164–Si12": 114}, "imaginary_wavenumber_per_cm": 129, "stiff_vibrations_per_cm": [1433, 1445, 1735, 2104, 2219, 3021, 3100, 3137], "bonded_neighbours_Å": {"Si11": "Si27 2.37, Si23 2.38, Si12 2.38, Si159 2.85", "Si12": "H164 1.60, Si28 2.35, Si24 2.35, Si11 2.38, Si159 2.78", "Si159": "H165 1.48, H166 1.50, H164 1.72, C160 1.86, Si12 2.78, Si11 2.85", "H164": "Si12 1.60, Si159 1.72"}, "loewdin_charges_e": {"Si11": -0.22, "Si12": 0.22, "Si159": 0.81, "H164": -0.05, "mean of all atoms": 0.04}, "gap_eV": {"r²SCAN+rVV10": 1.65, "HSE06-D3(BJ)": 2.07}, "dipole_e_Å": 0.46}, {"state": "the path's end", "is": "a minimum", "energy_eV": -2.42, "lengths_Å": {"Si159–Si11": 2.35, "H164–Si12": 1.49, "Si159–H164": 4.13}, "stiff_vibrations_per_cm": [1448, 1449, 2155, 2168, 2188, 3025, 3099, 3115], "bonded_neighbours_Å": {"Si11": "Si159 2.35, Si27 2.36, Si23 2.36, Si12 2.41", "Si12": "H164 1.49, Si24 2.36, Si28 2.36, Si11 2.41", "Si159": "H166 1.49, H165 1.49, C160 1.87, Si11 2.35", "H164": "Si12 1.49"}, "loewdin_charges_e": {"Si11": -0.02, "Si12": 0.16, "Si159": 0.6, "H164": -0.05, "mean of all atoms": 0.04}, "gap_eV": {"r²SCAN+rVV10": 1.97, "HSE06-D3(BJ)": 2.43}, "dipole_e_Å": 0.3}]}, "structures": {"about": "Positions in Å of the reacting groups and the atoms that hold them, with the vacuum along +z. The slab is periodic in its plane, so two bonded atoms may be printed a cell apart. The minima and saddles are r²SCAN+rVV10's.", "the path's start": "Si11 8.22 7.69 15.27; Si12 10.52 7.69 14.69; Si23 7.81 5.84 13.81; Si24 11.41 5.73 13.74; Si27 7.81 9.53 13.81; Si28 11.42 9.64 13.74; Si159 11.09 7.91 17.68; C160 10.25 6.42 18.38; H161 10.01 6.60 19.43; H162 9.32 6.22 17.85; H163 10.89 5.54 18.31; H164 11.47 7.62 16.20; H165 10.30 9.15 17.66; H166 12.44 8.14 18.25", "the saddle": "Si11 8.27 7.69 15.17; Si12 10.61 7.69 14.74; Si23 7.80 5.81 13.79; Si24 11.42 5.72 13.74; Si27 7.81 9.56 13.80; Si28 11.42 9.66 13.74; Si159 9.99 7.90 17.44; C160 9.13 6.43 18.21; H161 9.43 6.35 19.25; H162 8.05 6.52 18.11; H163 9.44 5.52 17.70; H164 11.19 7.68 16.23; H165 9.44 9.27 17.48; H166 11.27 8.02 18.22", "the path's end": "Si11 8.37 7.70 15.01; Si12 10.79 7.69 15.00; Si23 7.79 5.77 13.77; Si24 11.41 5.77 13.77; Si27 7.81 9.60 13.74; Si28 11.42 9.61 13.77; Si159 7.27 7.92 17.07; C160 6.51 6.33 17.70; H161 5.90 6.53 18.58; H162 5.87 5.89 16.94; H163 7.27 5.60 17.97; H164 11.33 7.69 16.39; H165 6.20 8.94 16.84; H166 8.21 8.50 18.08"}, "run_times": ["relaxations with the learned potential PET-MAD and D3(BJ) (158 atoms): 36 s on 8 vCPUs (Intel Xeon).", "search for the step's paths with the learned potential PET-MAD and D3(BJ) (166 atoms): 1,919 s on 16 vCPUs (Intel Xeon).", "r²SCAN+rVV10 relaxation in our DFT code, with the learned potential PET-MAD choosing the steps, 4 runs (158 to 166 atoms): 67 to 108 s each on 16 vCPUs (AMD EPYC).", "r²SCAN+rVV10 single point in our DFT code, with a search for lower electronic states, 7 runs (158 to 166 atoms): 80 to 171 s each on 16 vCPUs (AMD EPYC).", "r²SCAN+rVV10 relaxation of a molecule in our DFT code, with the learned potential PET-MAD choosing the steps (8 atoms): 19 s on 8 vCPUs (AMD EPYC).", "r²SCAN+rVV10 single point of a molecule in our DFT code, with a search for lower electronic states (8 atoms): 18 s on 8 vCPUs (AMD EPYC).", "r²SCAN+rVV10 search for saddles and their ends in our DFT code, with the learned potential PET-MAD choosing the steps (166 atoms): 783 s on 16 vCPUs (AMD EPYC).", "rev-vdW-DF2 single point of a molecule in our DFT code, with a search for lower electronic states (8 atoms): 14 s on 8 vCPUs (AMD EPYC).", "RPBE single point of a molecule in our DFT code, with a search for lower electronic states (8 atoms): 9 s on 8 vCPUs (AMD EPYC).", "HSE06-D3(BJ) single point of a molecule in our DFT code, with a search for lower electronic states (8 atoms): 14 s on 8 vCPUs (AMD EPYC).", "rev-vdW-DF2 single point in our DFT code, with a search for lower electronic states (158 atoms): 67 s on 16 vCPUs (AMD EPYC).", "RPBE single point in our DFT code, with a search for lower electronic states (158 atoms): 57 s on 16 vCPUs (AMD EPYC).", "HSE06-D3(BJ) single point in our DFT code, with a search for lower electronic states (158 atoms): 22 s on one H200.", "rev-vdW-DF2 single points on 3 structures in our DFT code, with a search for lower electronic states (166 atoms): 208 s on 16 vCPUs (AMD EPYC).", "RPBE single points on 3 structures in our DFT code, with a search for lower electronic states (166 atoms): 155 s on 16 vCPUs (AMD EPYC).", "HSE06-D3(BJ) single points on 3 structures in our DFT code, with a search for lower electronic states (166 atoms): 78 s on one H200.", "r²SCAN+rVV10 force constants by finite differences in our DFT code, 4 runs (158 to 166 atoms): 352 to 960 s each on 16 vCPUs (AMD EPYC).", "r²SCAN+rVV10 force constants by finite differences in our DFT code (8 atoms): 98 s on 8 vCPUs (AMD EPYC).", "single points of a molecule or a capped cluster in HSE06-D3(BJ), ωB97M-V, r²SCAN+rVV10, in a triple-zeta basis, in our DFT code, 5 runs (8 to 29 atoms): 5 to 54 s each on 8 vCPUs (AMD EPYC).", "CCSD(T) of a molecule or a capped cluster in a triple-zeta basis, with MP2 in a quadruple-zeta one, in our DFT code, 4 runs (21 to 29 atoms): 60 to 207 s each on 32 vCPUs (AMD EPYC).", "CCSD(T) of a molecule or a capped cluster in a triple-zeta basis, with MP2 in a quadruple-zeta one, in our DFT code (8 atoms): 9 s on 8 vCPUs (AMD EPYC)."]}